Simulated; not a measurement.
{"formula": "Tl2O", "space_group": "R-3m", "property": "relaxed structure and ground state", "method": {"name": "optB88-vdW", "program": "VASP 6.6.1", "in_general": "The crystal is relaxed with density functional theory in VASP, a plane-wave PAW code, using optB88-vdW, a nonlocal van der Waals functional, with spin. DFT starts from a learned potential's guess (PET-MAD or PET-OMat) where that lies near the starting structure, and from the starting structure too where the guess goes far. A few collinear magnetic orders are tried wherever a moment survives, and the relaxation keeps the starting symmetry unless such an order lowers it. All this is at 0 K, for perfectly ordered crystals, without zero-point energy, spin–orbit coupling or a Hubbard U. VASP gives the energies, forces and stresses, and our own optimiser moves the atoms and the cell, with the stress corrected for the finite cutoff.", "caveats": ["Spin–orbit coupling, which is left out, may narrow or close this gap. In our tests on 202 insulators with thallium, pooled over methods from PBE and r²SCAN to hybrids and G₀W₀, it took 0.15 eV off the gap in the median, and up to 1.0."]}, "structure": {"cell": {"a": 3.589, "c": 38.545}, "sites": [["Tl", "6c", 0, 0, 0.1224], ["Tl", "6c", 0, 0, 0.2894], ["O", "6c", 0, 0, 0.4166]], "relaxed_in": "optB88-vdW", "starting_structure": "a measured one from the Crystallography Open Database", "before_relaxation": {"space_group": "R-3m", "cell": {"a": 3.516, "c": 37.84}, "sites": [["Tl", "6c", 0, 0, 0.123], ["Tl", "6c", 0, 0, 0.29], ["O", "6c", 0, 0, 0.417]]}}, "values": {"volume_Å3_per_atom": 23.88, "density_g_per_cm3": 9.84, "formation_energy_eV_per_atom": -0.692, "band_gap_eV": 0.59, "least_direct_gap_eV": 0.62, "magnetic_order": "none"}, "measured": ["Measured at an unlisted temperature: a = 3.516 Å and c = 37.840 Å (Sabrowsky, Zeitschrift für anorganische und allgemeine Chemie 381, 266, 1971; COD 1528007). The relaxed volume is 6.1% larger. In the measured cell, the relaxed fractional coordinates put every atom within 0.03 Å of its measured place."], "notes_on_the_results": {"notes": ["Relaxed Tl₂O: space group R-3m, 6 atoms in the primitive cell, 23.88 Å³ per atom, 9.84 g/cm³", "Neighbours: Tl1 has 3 O at 2.56 Å [TlO₃ trigonal pyramid]. Tl2 has 3 O at 2.57 Å [TlO₃ trigonal pyramid]. O has 6 Tl (3 at 2.56 and 3 at 2.57 Å) [OTl₆ octahedron]. The shortest Tl–Tl distance is 3.59 Å.", "The strongest bonds, judged by their lengths, form layers, and the shortest contact between those is Tl–Tl at 3.97 Å.", "Formation energy: −0.692 eV per atom, from hcp Tl (space group P6_3/mmc) and O₂ molecules.", "Magnetism: no moments survive from a start with parallel spins.", "Band gap (optB88-vdW): 0.59 eV, indirect, from Γ to the zone-boundary point k = (0.5, 0, 0.5). The least direct gap is 0.62 eV, at Γ. Spin–orbit coupling, which is left out, may narrow or close this gap. In our tests on 202 insulators with thallium, pooled over methods from PBE and r²SCAN to hybrids and G₀W₀, it took 0.15 eV off the gap in the median, and up to 1.0. Here k is in the reciprocal axes of the conventional cell."]}, "run_times": {"this_calculation": ["VASP, optB88-vdW single point (6 atoms, 49 k-points, spin-polarised, light settings): 28 s on 16 vCPUs (AMD EPYC).", "The learned potential PET-OMat, finite-difference Hessian to precondition DFT's relaxation, 2 runs (6 atoms): 9 to 19 s each on 4 vCPUs (AMD EPYC).", "VASP, optB88-vdW relaxation, 2 runs (6 atoms): 97 s (100 k-points, 4 steps) and 1.8 min (169 k-points, 3 steps) on 16 vCPUs (AMD EPYC).", "VASP, optB88-vdW single point with band energies (6 atoms, 169 k-points, bands at 138 k-points): 74 s on 16 vCPUs (AMD EPYC).", "Together these used 84 vCPU-minutes."]}}